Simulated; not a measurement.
{"film": "amorphous In–Ga oxide (In:Ga = 1:5)", "defect": "an oxygen vacancy", "method": "Plane-wave PAW DFT in VASP 6.6.1, with the potentials In_d, Ga_d_GW, Zn, O and H, at 450 eV, in a periodic amorphous cell of about 72 metal atoms, made self-consistent at the one k-point (¼, ¼, ¼). Each run begins with a rough one in PBEsol, which in a charged cell gives a BRMIX warning, as it starts from neutral atoms. Every run is a single point at a structure that r²SCAN relaxed in our DFT code, in a cell that a learned potential had quenched. A defect's structure is a minimum from a search about one site. It needn't be the lowest there, nor its charge the stable one. The cell has one defect for about 100 O, and a uniform background cancels any charge. Its O are matched to the perfect film's by the least movement, which also names any vacant site, and a distance from the defect is from the nearest of that site and its H. r²SCAN and LAK are meta-GGAs, and HSE06 is a screened hybrid. A quadrupole coupling, as NMR sees it, is C_Q = eQV_zz/h, where V_zz is the largest principal value in size of the electric field gradient at the nucleus, with the atoms at rest and no spin. η is that tensor's asymmetry, from 0 to 1, and near 1 the sign of C_Q means little. Q is 2.85783 for ²H, −25.58 for ¹⁷O, 772 for ¹¹⁵In, 107 for ⁷¹Ga and 122 for ⁶⁷Zn, in mb (Pyykkö, Mol. Phys. 116, 1328, 2018), the last good to 8%. The cores are frozen, so their polarisation is left out. The atoms described are any H, any hydroxyl's O, the nearest metal to any H on metal and, where electrons are trapped, the nearby metal or pair of metals whose spheres gain most s electrons in r²SCAN. Beside an H, those must also match the metals that hold the electrons in our DFT code. If that leaves no O or no metal, the most changed one is added, which is that within 4 Å whose 1s level the defect moves most, up or down. In, Ga and Zn count as bonded to O within 2.65, 2.35 and 2.5 Å, and to H within 2.45, 2.2 and 2.25, and H to O within 1.3.", "film's_making": "The film is modelled by 8 cubic, periodic and stoichiometric cells of 180 atoms, with no surface and no hydrogen of their own. A learned potential cooled each from a melt, at 10 K/ps from 1,900 to 700 K, at no pressure. r²SCAN relaxed the cells to zero pressure, though a cube keeps a shear stress of about 1 GPa, and aged them: it put a vacancy (neutral, and +2) or a proton at each O, or a hydride beside each metal atom, relaxed, undid that and relaxed again, and kept any form that was over 0.04 eV lower with no O–O or metal–metal bond. A wider search can still find lower ones. A sputtered or ALD film isn't made so, and its structure may differ.", "known_errors": "Against PySCF's r²SCAN with all electrons in 11 small molecules, the gradients at In, Ga and Zn were on average 10 to 12% too small with the usual potentials, and 2 to 4% with semicore ones, which free the next s and p shells. With either they were about 4% too small at O, and 3% too large at H. In four cells of amorphous InGaZnO₄, semicore potentials raised In's by 10%, Ga's by 9% and Zn's by 4%. No value here is corrected for that. In five defects' cells with the usual potentials, a cutoff of 600 eV or four k-points moved an element's in r²SCAN by under 1% on average. No larger cell was tried, and no second code has repeated a film.", "lab_check": "Against seven measured couplings of Zn, Ga and O in crystalline oxides and hydroxides, r²SCAN's median miss was 20%, which misses our bar of 15%, LAK's 20% and HSE06's 18%. r²SCAN's were 20 to 26% too small at three Ga, 43% at the one Zn, and up to 17% too large at three O. With semicore potentials, which we tried afterwards, its median miss was 18%. We found none at In or H, or in a film.", "series": "Quadrupole couplings: oxygen vacancies in amorphous In–Ga oxide (In:Ga = 1:5)", "cell": {"name": "cell 8, site 111", "atoms_with_no_defect": "In12 Ga60 O108", "side_Å": 12.98, "film's_density_g/cm³": 5.5}, "charge": "+2", "metals_about_the_vacant_site_in_the_perfect_film": "Ga3", "atoms_within_4_Å_of_the_defect_or_described_below,_by_their_numbers_in_this_cell,_xyz_in_Å": "the vacant site: 0.00 0.00 0.00; O 80: 1.14 -1.03 -0.55; Ga 63: -1.36 1.16 0.21; O 139: -0.17 1.20 1.55; O 159: -1.45 -0.04 -1.34; Ga 28: -0.31 -2.02 -0.11; Ga 39: 1.52 0.37 -1.65; O 174: 1.28 1.89 -0.62; Ga 64: 1.74 1.30 1.20; O 152: -2.00 -1.84 0.72; O 153: 1.72 -0.02 2.50; O 147: -1.60 2.51 -1.04; Ga 45: -1.08 1.40 -2.67; O 132: 0.62 -2.86 1.37; O 121: -2.83 0.93 1.33; O 119: 0.50 0.53 -3.22; Ga 25: 0.09 0.17 3.34; Ga 27: -2.67 -0.73 2.11; O 115: -0.71 -3.16 -1.56; O 148: 3.49 0.88 0.66; O 77: -1.30 -1.03 3.27; Ga 24: -3.11 -0.76 -2.03; O 127: 3.11 -0.19 -2.31; Ga 53: 2.46 -2.79 1.25", "about_this_form": ["The film doesn't go back once this defect is undone, so its changes include a lasting rearrangement."], "nuclei": [{"nucleus": "¹⁷O of atom 159", "is": "the most changed O within 4 Å", "neighbours_(and_how_many_O_each_metal_has)": "Ga at 1.93 Å (4 O), Ga at 1.96 Å (4 O), Ga at 2.00 Å (5 O)", "from_the_defect_Å": 1.98, "in_the_perfect_film": "Ga at 1.82 Å (4 O), Ga at 1.90 Å (5 O), Ga at 1.92 Å (5 O)", "moved_from_there_Å": 0.91, "in_the_perfect_film_in_r²SCAN": {"C_Q_MHz": 5.33, "η": 0.39}, "C_Q_MHz": {"r²SCAN": 4.85, "LAK": 4.7, "HSE06": 4.9}, "η": {"r²SCAN": 0.85, "LAK": 0.87, "HSE06": 0.85}}, {"nucleus": "⁷¹Ga of atom 63", "is": "the most changed metal within 4 Å", "neighbours": "O at 1.79, 1.85, 1.86 and 1.96 Å; nearest metal Ga at 2.90 Å", "from_the_defect_Å": 1.8, "in_the_perfect_film": "O at 1.81, 1.82, 1.86 and 1.86 Å; nearest metal Ga at 2.91 Å", "moved_from_there_Å": 0.54, "in_the_perfect_film_in_r²SCAN": {"C_Q_MHz": 16.4, "η": 0.64}, "C_Q_MHz": {"r²SCAN": -24.5, "LAK": -24.5, "HSE06": -25.5}, "η": {"r²SCAN": 0.63, "LAK": 0.62, "HSE06": 0.63}}], "other_atoms_within_4_Å": {"columns": "the atom (and its neighbours), its distance from the defect in Å, C_Q in MHz in the perfect film in r²SCAN, the same here in r²SCAN, LAK and HSE06, and η here in r²SCAN", "rows": ["O 80 (Ga2, was Ga3) 1.63 4.26 -5.21 -4.90 -5.43 0.38", "O 139 (Ga3) 1.97 5.18 -4.14 -3.90 -4.28 0.83", "Ga 28 (4 O, was 5 O) 2.05 14.6 -21.9 -22.2 -22.9 0.96", "Ga 39 (4 O, was 5 O) 2.27 16.3 12.2 12.3 12.9 0.42", "O 174 (Ga3) 2.37 5.27 4.70 4.47 4.84 0.46", "Ga 64 (5 O) 2.48 12.4 22.5 22.6 22.9 0.28", "O 152 (Ga3) 2.81 6.19 6.40 6.11 6.54 0.41", "O 153 (InGa2) 3.04 4.57 3.62 3.34 3.83 0.06", "O 147 (Ga4) 3.15 2.57 -3.29 -3.06 -3.43 0.26", "Ga 45 (5 O) 3.21 29.2 27.0 27.2 27.8 0.35", "O 132 (InGa2) 3.23 3.99 5.47 5.12 5.68 0.35", "O 121 (Ga3) 3.26 5.87 6.44 6.05 6.64 0.29", "O 119 (Ga3) 3.30 7.28 6.68 6.25 6.88 0.47", "Ga 25 (5 O, was 4 O) 3.34 19.8 25.3 25.6 26.0 0.67", "Ga 27 (4 O) 3.48 15.2 21.7 21.6 22.3 0.52", "O 115 (InGa2) 3.60 6.44 6.32 5.86 6.56 0.23", "O 148 (InGa2) 3.66 5.33 5.43 5.07 5.62 0.34", "O 77 (InGa2) 3.67 4.93 4.30 3.94 4.52 0.25", "Ga 24 (4 O) 3.79 13.4 14.7 14.8 15.3 0.75", "O 127 (InGa2) 3.88 -3.00 4.32 4.01 4.56 0.15", "Ga 53 (4 O) 3.92 -26.7 -18.8 -18.9 -19.8 0.65"]}, "run_times": ["r²SCAN ground state, with core levels and field gradients, in VASP, 2 runs (179 to 180 atoms): 716 to 735 s each on 16 vCPUs (AMD EPYC, Intel Xeon).", "LAK ground state, with core levels and field gradients, in VASP (179 atoms): 1,142 s on 16 vCPUs (AMD EPYC).", "HSE06 ground state, with core levels and field gradients, in VASP (179 atoms): 4,835 s on 16 vCPUs (Intel Xeon)."]}